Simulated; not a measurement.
{"material": "amorphous SiO₂/largely crystalline HfO₂ with an oxide layer of 75% W and 25% Mo", "family": "dipole layers between amorphous silica and largely crystalline hafnia", "design": {"dopant": "W", "codopant": "Mo", "share": 25}, "added_cations_1e14_per_cm2": {"Mo": 1.81, "W": 5.44}, "method": "Learned potentials made this structure. NEP89 quenched the two films, and PET-MAD relaxed them, and then, with every mass set to 25 u, melted the middle of the stack at 5000 K, held it at 3200 K for 4.5 ps, cooled it to 1400 K in 9 ps and then to 100 K, and relaxed it. r²SCAN at 500 eV (PAW, Γ point, dipole correction) then relaxed it for up to 12 steps, towards 0.12 eV/Å. Atoms tagged 0 stayed where the potentials put them, and those tagged 2 moved as one body. The undoped stacks' and crystalline oxides' values were calculated beforehand in the DFT code, with the same PAW files. A threshold shift is the vacuum step of a blank, which is the same stack with a layer of HfO₂, less this stack's.", "check_against_measurements": "This method missed its check: for six elements, differences between mean shifts were 0.32 V off, where 0.25 was allowed and predicting no change gives 0.44. That supports a large change's direction, and not its size. The other quantities are unchecked. No measured shift was compared for Mo. No measured shift was compared for W.", "limits": "There is no silicon channel, gate metal or fixed charge, and the layer was put at the interface by hand. The potentials have no explicit long-range electrostatics. PET-MAD's energies favour large dipoles more than r²SCAN's do, so it probably exaggerates differences between layers. The slab's free faces can set its gap. The melt's height is fixed by an assumed volume for each oxide, which the added thickness mostly repeats.", "note": "This is one small glass. Its step scatters from glass to glass by 0.6 to 1.2 V, depending on the layer, so only the mean of many is a prediction. A state's shares are as the DFT code divides it among the atoms, and another division would give other shares.", "zero_of_the_shifts": "The blank only adds HfO₂ to HfO₂, which should shift nothing, yet its vacuum step lies 0.26 ± 0.05 V from that of the stack with no layer, for an unknown cause. So the zero of these shifts is unsure by about that much, and those from the blank were mostly more negative than the measured ones. This layer's mean shift is negative from the blank and positive from the stack with no layer, so the calculation doesn't show which way it moves a threshold.", "threshold_shift_of_all_cells_V": {"mean": -0.197, "standard_error": 0.074, "cells": 125, "mean_from_the_stack_with_no_layer": 0.069}, "r2SCAN": {"vacuum_step_hafnia_less_silica_eV": -2.048, "slab_gap_eV": 3.08, "highest_filled_state_shares": {"O": 0.96, "Si": 0.0, "Hf": 0.01, "Mo": 0.0, "W": 0.02}, "lowest_empty_state_shares": {"O": 0.38, "Si": 0.0, "Hf": 0.08, "Mo": 0.47, "W": 0.07}, "threshold_shift_V": 0.753, "largest_force_left_eV_per_angstrom": 0.231, "dopants": {"Mo": {"effective_coordination_number": 4.08, "oxygen_bond_angstrom": 1.789, "share_of_its_oxygens_on_Si": 0.0, "share_of_its_oxygens_on_Hf": 0.78}, "W": {"effective_coordination_number": 4.43, "oxygen_bond_angstrom": 1.828, "share_of_its_oxygens_on_Si": 0.25, "share_of_its_oxygens_on_Hf": 0.33}}, "Si_O_Si_bridges": 45, "oxygens_on_one_Si": 6, "O_O_bonds": 0}, "structure_from_the_learned_potentials": {"cell_angstrom": [10.5, 10.5, 31.0], "elements": "O O Si O O O O Si O O O Si O O O Si O Si Si O O O O O O O Si O Si Si O O O Si O O Si O Si O Si O O O O Si O O Si O Si O O O O Si O O Si O O Si Si O O Si Si O Si Si O O O O Hf O O O O O O O O O Hf Hf O Hf Hf O O Hf O Hf O O O Hf O Hf Hf O O O O O O Hf Hf O O O Hf Hf O O Hf O Hf O O Hf O O O Hf O O O O Hf Hf O Hf O O O Hf O O O O Hf Hf Mo O O W O O O O O O Mo W O W O O O O O O O O W W W O O O O O O O", "tags": "10001001100001100100101100100110101011111001100111110011100001001111001122121112221222121112211211212121222122111212121122221221111222112111212111111111111111111111111111111111", "positions_angstrom": [[6.463, 8.997, 10.065], [10.329, 9.98, 5.598], [3.38, 1.358, 6.301], [6.757, 5.049, 8.494], [0.604, 9.337, 10.172], [6.169, 8.656, 5.797], [4.841, 9.188, 7.98], [3.767, 8.877, 11.826], [5.12, 5.201, 13.255], [3.032, 5.545, 5.372], [8.821, 7.913, 5.674], [7.364, 7.682, 6.341], [7.902, 3.769, 6.526], [8.641, 7.482, 10.253], [3.584, 1.799, 10.761], [0.332, 0.782, 6.416], [10.494, 8.426, 7.706], [4.308, 2.009, 9.287], [10.331, 9.633, 8.795], [9.469, 2.91, 8.522], [6.787, 3.521, 10.754], [4.723, 3.605, 9.122], [5.19, 5.648, 10.586], [5.462, 0.836, 9.386], [10.488, 4.592, 6.817], [1.016, 7.548, 5.407], [10.011, 3.819, 9.801], [3.54, 8.05, 6.035], [9.413, 3.357, 6.961], [5.529, 6.229, 12.068], [8.452, 1.771, 12.025], [0.295, 0.471, 8.019], [0.018, 2.912, 11.049], [10.304, 8.426, 6.076], [4.654, 7.585, 12.24], [1.853, 0.997, 5.98], [0.738, 9.459, 11.788], [7.175, 6.302, 12.028], [4.265, 1.29, 12.184], [7.074, 3.473, 13.432], [10.054, 1.89, 12.209], [9.912, 2.078, 6.094], [6.963, 6.157, 6.037], [5.844, 1.592, 12.142], [0.824, 4.64, 9.287], [3.625, 4.202, 6.139], [1.872, 6.428, 7.538], [2.186, 8.815, 12.164], [7.817, 8.515, 9.348], [3.881, 9.207, 10.245], [5.917, 4.467, 9.761], [0.416, 0.529, 12.136], [3.558, 1.579, 7.908], [3.666, 2.724, 5.449], [6.461, 6.488, 17.661], [5.169, 9.73, 9.432], [4.311, 10.209, 12.521], [4.324, 0.111, 5.834], [2.386, 6.914, 6.054], [5.187, 4.408, 6.506], [7.48, 7.823, 7.94], [8.58, 6.186, 11.201], [4.714, 9.126, 6.378], [2.556, 3.998, 7.362], [10.264, 8.594, 12.738], [7.059, 2.608, 12.072], [5.896, 4.209, 14.3], [3.581, 1.955, 13.473], [6.7, 4.818, 6.883], [1.29, 4.928, 7.774], [8.882, 4.884, 10.267], [8.754, 9.811, 9.128], [6.361, 5.774, 25.563], [1.111, 8.528, 23.803], [9.875, 2.123, 18.85], [1.102, 5.8, 23.611], [2.807, 1.81, 21.474], [0.255, 9.462, 17.211], [8.409, 2.165, 20.625], [4.614, 8.53, 23.791], [4.613, 0.554, 23.606], [6.361, 0.524, 25.559], [4.135, 0.091, 19.493], [2.858, 5.775, 25.557], [9.863, 9.648, 24.1], [8.109, 1.811, 25.196], [2.894, 8.524, 17.723], [8.11, 7.06, 25.193], [3.031, 8.828, 19.689], [1.345, 5.832, 13.823], [8.346, 8.501, 18.069], [4.611, 1.812, 25.19], [4.609, 3.278, 23.8], [4.524, 0.622, 21.491], [6.317, 10.251, 21.948], [9.86, 8.212, 25.628], [6.521, 4.389, 21.825], [8.159, 0.247, 21.236], [6.358, 8.215, 25.615], [4.566, 6.805, 21.735], [4.61, 7.064, 25.184], [7.936, 8.773, 20.58], [6.358, 2.965, 25.624], [5.53, 2.252, 21.102], [1.106, 3.275, 23.8], [9.858, 5.77, 25.563], [8.116, 8.524, 23.802], [1.221, 0.416, 21.488], [9.856, 4.394, 24.093], [9.857, 2.963, 25.62], [9.319, 0.168, 19.364], [9.226, 4.017, 18.934], [8.301, 4.179, 20.752], [2.857, 4.396, 24.093], [3.859, 3.348, 19.346], [2.864, 8.214, 25.614], [0.209, 5.242, 18.044], [9.864, 0.522, 25.572], [2.088, 3.376, 20.272], [1.208, 9.7, 19.872], [2.858, 2.964, 25.62], [2.864, 9.647, 24.089], [8.116, 0.549, 23.615], [4.612, 5.8, 23.607], [9.822, 4.708, 21.92], [1.109, 1.811, 25.192], [2.865, 0.523, 25.557], [0.185, 7.348, 19.027], [2.643, 7.349, 21.113], [6.674, 3.849, 19.109], [6.708, 7.792, 19.157], [6.36, 4.396, 24.094], [8.107, 3.271, 23.8], [1.107, 7.062, 25.192], [9.881, 10.188, 22.036], [6.532, 1.266, 18.527], [8.108, 5.799, 23.611], [1.037, 6.176, 21.566], [0.529, 2.039, 20.515], [2.955, 9.784, 21.902], [1.106, 0.553, 23.611], [4.865, 5.599, 20.243], [6.367, 9.647, 24.089], [8.21, 7.183, 21.863], [5.377, 3.834, 20.204], [9.104, 6.134, 17.232], [3.137, 10.461, 15.123], [2.379, 7.571, 16.223], [9.221, 6.452, 14.77], [7.827, 6.187, 20.189], [2.099, 2.477, 15.577], [1.054, 3.197, 18.335], [5.741, 9.183, 17.912], [1.81, 6.051, 16.983], [9.98, 8.975, 18.618], [3.882, 1.496, 15.366], [10.488, 4.287, 16.044], [0.349, 2.672, 15.523], [2.635, 4.622, 21.908], [4.939, 8.15, 20.181], [1.062, 8.097, 15.08], [1.142, 5.159, 19.863], [5.535, 0.657, 15.931], [3.784, 7.202, 15.35], [6.298, 7.403, 22.346], [7.318, 8.034, 15.552], [5.252, 0.406, 17.785], [7.608, 6.499, 16.229], [0.046, 6.952, 13.737], [10.144, 7.486, 21.947], [9.82, 6.129, 12.202], [3.718, 1.506, 17.293], [4.991, 3.208, 15.161], [9.955, 1.676, 16.712], [10.306, 2.455, 13.772], [6.785, 5.149, 15.308]]}, "structure_after_r2SCAN": {"cell_angstrom": [10.5, 10.5, 31.0], "elements": "O O Si O O O O Si O O O Si O O O Si O Si Si O O O O O O O Si O Si Si O O O Si O O Si O Si O Si O O O O Si O O Si O Si O O O O Si O O Si O O Si Si O O Si Si O Si Si O O O O Hf O O O O O O O O O Hf Hf O Hf Hf O O Hf O Hf O O O Hf O Hf Hf O O O O O O Hf Hf O O O Hf Hf O O Hf O Hf O O Hf O O O Hf O O O O Hf Hf O Hf O O O Hf O O O O Hf Hf Mo O O W O O O O O O Mo W O W O O O O O O O O W W W O O O O O O O", "tags": "10001001100001100100101100100110101011111001100111110011100001001111001122121112221222121112211211212121222122111212121122221221111222112111212111111111111111111111111111111111", "positions_angstrom": [[6.462, 9.0, 10.053], [10.329, 9.98, 5.598], [3.38, 1.358, 6.301], [6.757, 5.049, 8.494], [0.686, 9.464, 10.133], [6.169, 8.656, 5.797], [4.841, 9.188, 7.98], [3.742, 8.996, 11.834], [5.143, 5.41, 13.245], [3.032, 5.545, 5.372], [8.821, 7.913, 5.674], [7.364, 7.682, 6.341], [7.902, 3.769, 6.526], [8.697, 7.502, 10.203], [3.586, 1.822, 10.745], [0.332, 0.782, 6.416], [10.494, 8.426, 7.706], [4.317, 2.016, 9.273], [10.331, 9.633, 8.795], [9.469, 2.91, 8.522], [6.748, 3.606, 10.809], [4.723, 3.605, 9.122], [5.175, 5.72, 10.552], [5.492, 0.866, 9.385], [10.488, 4.592, 6.817], [1.016, 7.548, 5.407], [9.997, 3.849, 9.781], [3.54, 8.05, 6.035], [9.413, 3.357, 6.961], [5.541, 6.365, 12.0], [8.394, 1.888, 12.099], [0.295, 0.471, 8.019], [-0.005, 2.946, 11.025], [10.304, 8.426, 6.076], [4.651, 7.708, 12.182], [1.853, 0.997, 5.98], [0.72, 9.611, 11.74], [7.182, 6.412, 11.96], [4.231, 1.372, 12.186], [7.075, 3.67, 13.504], [10.003, 2.008, 12.227], [9.912, 2.078, 6.094], [6.963, 6.157, 6.037], [5.773, 1.78, 12.3], [0.822, 4.657, 9.286], [3.625, 4.202, 6.139], [1.872, 6.428, 7.538], [2.157, 8.983, 12.189], [7.825, 8.524, 9.338], [3.872, 9.343, 10.261], [5.894, 4.506, 9.76], [0.373, 0.652, 12.183], [3.558, 1.579, 7.908], [3.666, 2.724, 5.449], [6.492, 7.157, 17.596], [5.181, 9.759, 9.42], [4.315, 10.305, 12.572], [4.324, 0.111, 5.834], [2.386, 6.914, 6.054], [5.187, 4.408, 6.506], [7.48, 7.823, 7.94], [8.617, 6.24, 11.189], [4.714, 9.126, 6.378], [2.556, 3.998, 7.362], [10.126, 8.71, 12.48], [7.021, 2.756, 12.165], [5.892, 4.462, 14.329], [3.4, 2.029, 13.412], [6.7, 4.818, 6.883], [1.29, 4.928, 7.774], [8.884, 4.913, 10.28], [8.758, 9.824, 9.132], [6.333, 6.742, 25.447], [1.083, 9.496, 23.686], [9.864, 2.959, 18.785], [1.075, 6.768, 23.495], [2.813, 2.737, 21.308], [0.401, 10.028, 17.132], [8.369, 3.016, 20.47], [4.587, 9.497, 23.674], [4.586, 1.522, 23.49], [6.334, 1.491, 25.442], [4.251, 0.928, 19.408], [2.831, 6.743, 25.441], [9.836, 10.615, 23.984], [8.082, 2.778, 25.079], [2.957, 9.405, 17.695], [8.082, 8.027, 25.076], [3.002, 9.713, 19.598], [1.323, 6.251, 13.892], [8.395, 9.267, 17.959], [4.583, 2.78, 25.073], [4.582, 4.246, 23.684], [4.524, 1.553, 21.399], [6.296, 11.162, 21.853], [9.833, 9.18, 25.511], [6.507, 5.265, 21.701], [8.135, 1.122, 21.12], [6.331, 9.183, 25.498], [4.544, 7.728, 21.602], [4.583, 8.032, 25.068], [7.884, 9.665, 20.448], [6.331, 3.932, 25.508], [5.541, 3.142, 20.934], [1.079, 4.243, 23.683], [9.83, 6.738, 25.447], [8.089, 9.492, 23.686], [1.212, 1.368, 21.373], [9.828, 5.362, 23.976], [9.83, 3.93, 25.504], [9.29, 1.005, 19.225], [9.24, 4.843, 18.828], [8.296, 5.06, 20.623], [2.83, 5.364, 23.976], [3.835, 4.281, 19.196], [2.836, 9.182, 25.498], [0.277, 5.956, 17.788], [9.836, 1.49, 25.456], [2.064, 4.306, 20.147], [1.271, 10.769, 19.705], [2.83, 3.932, 25.504], [2.836, 10.615, 23.973], [8.089, 1.516, 23.498], [4.584, 6.767, 23.491], [9.806, 5.615, 21.793], [1.081, 2.779, 25.076], [2.838, 1.491, 25.44], [0.123, 8.376, 19.349], [2.598, 8.27, 21.028], [6.679, 4.725, 18.972], [6.716, 8.546, 19.025], [6.333, 5.364, 23.978], [8.079, 4.239, 23.684], [1.08, 8.029, 25.075], [9.868, 11.109, 21.903], [6.527, 2.109, 18.152], [8.08, 6.767, 23.495], [0.949, 7.114, 21.386], [0.477, 3.009, 20.474], [2.941, 10.73, 21.802], [1.078, 1.52, 23.495], [4.906, 6.507, 20.133], [6.34, 10.615, 23.973], [8.171, 8.118, 21.768], [5.366, 4.732, 20.053], [9.109, 6.876, 17.158], [2.677, 10.824, 15.4], [2.142, 8.78, 16.052], [9.099, 6.74, 14.709], [7.848, 7.058, 20.11], [2.021, 2.995, 15.468], [1.069, 3.994, 18.211], [5.837, 9.941, 17.809], [1.57, 7.255, 16.934], [9.97, 9.813, 18.56], [3.699, 1.816, 15.281], [10.486, 4.862, 15.888], [0.284, 3.209, 15.42], [2.564, 5.57, 21.763], [4.94, 9.018, 20.054], [0.731, 8.695, 14.835], [1.108, 6.069, 19.658], [5.263, 0.957, 15.733], [3.458, 8.186, 15.174], [6.262, 8.311, 22.266], [7.183, 8.356, 15.317], [5.21, 1.112, 17.709], [7.565, 6.916, 16.124], [-0.041, 7.253, 13.692], [10.082, 8.377, 22.017], [9.817, 6.19, 12.241], [3.675, 2.142, 17.176], [4.851, 3.465, 15.042], [9.948, 2.299, 16.703], [10.254, 2.73, 13.72], [6.715, 5.409, 15.404]]}, "run_times": ["melt and quench of 2 cells with the learned potential PET-MAD, 64 runs (176 atoms): 2,081 to 5,469 s each on 4 vCPUs (AMD EPYC, Intel Xeon).", "r²SCAN relaxation, 127 runs (176 atoms): 154 to 815 s each on 16 vCPUs (AMD EPYC, Intel Xeon).", "HSE06 single point, 4 runs (176 atoms): 682 to 804 s each on 16 vCPUs (AMD EPYC, Intel Xeon)."]}